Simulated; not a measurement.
{"formula": "C8H12Cl6N6O2Sn", "space_group": "P-1", "property": "relaxed structure and formation energy", "method": {"name": "r²SCAN+rVV10", "program": "dft", "known_error": "On molecular and organic crystals with hydrogen in our tests, none with a Hubbard U, it put 14 formation energies 0.1 eV per atom below their measured enthalpies, and made volumes 5% too small, on average. Its competing phases and elements may have used any of our builds. Put on one zero, their energies agreed within 0.13 meV per atom in nine of ten, but about one magnetic run in fifty ended in another state."}, "notes": ["The values with spin–orbit coupling rest on a further run, with no atom moved. All the others leave it out.", "The hull is built from a list of measured and predicted phases of these elements, in the same method. Most of those were relaxed by a learned potential and then loosely by DFT, which in a few left the potential's cell as it was.", "The formation energy leaves out zero-point energy, which matters with so much hydrogen, and in our tests those of compounds rich in N–H bonds lay 0.06 to 0.19 eV per atom below their measured enthalpies.", "The cohesive energy is relative to free atoms, and not to free molecules.", "An organic compound can lie far above the hull and still keep, since its bonds change only over high barriers.", "The groups are judged by their atoms' distances, and leave out bonds to metals.", "A label such as C1 counts that element's sites, in the structure's order.", "Our list of phases has no other structure of this formula, so none was compared.", "In a crystal of molecules, the gap in r²SCAN+rVV10 was typically 35 to 45% narrower than by G₀W₀ in our tests."], "values": {"formation_energy_eV_per_atom": -0.552, "energy_above_hull_meV_per_atom": 92, "cohesive_energy_eV_per_atom": 4.42, "band_gap_eV": 3.17, "gap_is_direct": false, "least_direct_gap_eV": 3.27, "density_g_per_cm3": 2.18, "volume_Å3_per_atom": 12.09, "magnetic_order": "none", "formation_energy_with_spin_orbit_eV_per_atom": -0.551, "band_gap_with_spin_orbit_eV": 3.17, "least_direct_gap_with_spin_orbit_eV": 3.28, "covalent_groups_of_non_metals_per_formula_unit": {"C4H6N3O": 2}, "dimensions_of_bonding": 0, "is_polar": false, "nearest_neighbours_Å": {"N–H": 1.02, "C–H": 1.08, "C–O": 1.22, "C–N": 1.32, "H–Cl": 2.2, "Sn–Cl": 2.44}, "neighbours": {"Sn": "6 Cl (4 at 2.44 and 2 at 2.46 Å) [SnCl₆ octahedron]", "C1": "1 O at 1.22 Å and 2 N at 1.37 and 1.38 Å", "C2": "1 H at 1.08 Å, 1 N at 1.35 Å and 1 C at 1.35 Å (N–C–C 121°)", "C3": "2 N at 1.32 and 1.36 Å and 1 C at 1.42 Å", "C4": "1 H at 1.08 Å and 2 C at 1.35 and 1.42 Å (C–C–C 118°)", "O": "1 C at 1.22 Å", "N1 and N2": "1 H at 1.02 to 1.03 Å and 2 C at 1.35 to 1.38 Å (C–N–C 123 to 125°)", "N3": "2 H at 1.02 Å (119° apart) and 1 C at 1.32 Å", "H1 and H2": "1 N at 1.02 to 1.03 Å, facing 1 Cl at 2.20 to 2.24 Å (N–H···Cl 161 to 167°)", "H3 and H5": "1 C at 1.08 Å", "H4": "1 N at 1.02 Å, facing 1 Cl at 2.46 Å (N–H···Cl 173°)", "H6": "1 N at 1.02 Å, facing 1 O at 2.06 Å (N–H···O 149°)", "Cl1 and Cl2": "1 H at 2.20 to 2.24 Å (bonded to another atom) and 1 Sn at 2.44 to 2.46 Å", "Cl3": "1 Sn at 2.44 Å"}, "lowest_mixture_of_other_formulas": [{"formula": "(NH4)2SnCl6", "space_group": "Fm-3m", "share_of_atoms": 0.364, "formation_energy_eV_per_atom": -0.899, "structure_is_from": "the Materials Project"}, {"formula": "NH4Cl", "space_group": "P-43m", "share_of_atoms": 0.257, "formation_energy_eV_per_atom": -0.706, "structure_is_from": "the Materials Project"}, {"formula": "C", "share_of_atoms": 0.207}, {"formula": "N2", "space_group": "P4_2/mnm", "share_of_atoms": 0.086, "formation_energy_eV_per_atom": -0.047, "structure_is_from": "the Materials Project"}, {"formula": "CO2", "space_group": "Pa-3", "share_of_atoms": 0.064, "formation_energy_eV_per_atom": -1.384, "structure_is_from": "the Materials Project"}, {"formula": "SnO2", "space_group": "P4_2/mnm", "share_of_atoms": 0.021, "formation_energy_eV_per_atom": -1.953, "structure_is_from": "the Materials Project"}], "energy_above_that_mixture_meV_per_atom": 92}, "measured": ["Measured at 295 K: a = 6.910 Å, b = 7.090 Å, c = 9.270 Å, α = 101.86°, β = 98.36° and γ = 90.51° (Acta Crystallographica E, 2005; COD 2206939). The relaxed volume is 3.6% smaller. In the measured cell, the relaxed fractional coordinates put every atom but H within 0.08 Å of its measured place, and every H within 0.21 Å. A measured place of H is often rough, above all where it was found with X-rays, which hardly see H and put it too near the atom that it is bonded to.", "Measured: volume 12.55 Å³/atom (295 K, diffraction)."], "structure": {"cell": {"a": 6.862, "b": 6.942, "c": 9.144, "alpha": 100.68, "beta": 98.1, "gamma": 90.96}, "sites": [["Sn", "1a", 0, 0, 0], ["C", "2i", 0.0357, 0.664, 0.4095], ["C", "2i", 0.3309, 0.8149, 0.5616], ["C", "2i", 0.3538, 0.6043, 0.3281], ["C", "2i", 0.4459, 0.7275, 0.4619], ["O", "2i", 0.1419, 0.3715, 0.6088], ["N", "2i", 0.1326, 0.7873, 0.5343], ["N", "2i", 0.1544, 0.5805, 0.3074], ["N", "2i", 0.4548, 0.5117, 0.2265], ["H", "2i", 0.0465, 0.8461, 0.6127], ["H", "2i", 0.0795, 0.4923, 0.2129], ["H", "2i", 0.39, 0.9092, 0.6674], ["H", "2i", 0.3897, 0.419, 0.1323], ["H", "2i", 0.3958, 0.2533, 0.5173], ["H", "2i", 0.3961, 0.4694, 0.7553], ["Cl", "2i", 0.1635, 0.6906, 0.943], ["Cl", "2i", 0.1917, 0.0652, 0.2538], ["Cl", "2i", 0.2615, 0.1674, 0.9105]], "relaxed_in": "r²SCAN+rVV10", "before_relaxation": {"source": "a measured one from the Crystallography Open Database", "space_group": "P-1", "cell": {"a": 6.91, "b": 7.09, "c": 9.27, "alpha": 101.86, "beta": 98.36, "gamma": 90.51}, "sites": [["Sn", "1a", 0, 0, 0], ["C", "2i", 0.0361, 0.6677, 0.4106], ["C", "2i", 0.3301, 0.8129, 0.5612], ["C", "2i", 0.3512, 0.6079, 0.3277], ["C", "2i", 0.4426, 0.729, 0.4616], ["O", "2i", 0.1402, 0.3662, 0.6099], ["N", "2i", 0.133, 0.7867, 0.5345], ["N", "2i", 0.1543, 0.584, 0.3084], ["N", "2i", 0.4501, 0.5177, 0.2265], ["H", "2i", 0.0658, 0.8483, 0.5988], ["H", "2i", 0.0982, 0.5114, 0.2267], ["H", "2i", 0.389, 0.8905, 0.6505], ["H", "2i", 0.3898, 0.4428, 0.1474], ["H", "2i", 0.4222, 0.2499, 0.5199], ["H", "2i", 0.4246, 0.467, 0.7611], ["Cl", "2i", 0.1627, 0.6986, 0.9394], ["Cl", "2i", 0.1894, 0.0643, 0.2495], ["Cl", "2i", 0.2536, 0.165, 0.9142]]}}, "notes_on_the_results": {"notes": ["DFT reaches this structure both by itself and after a learned potential has taken the relaxation's first steps. No distortion of lower symmetry was looked for, except any that an order of spins or orbitals brings, so the crystal may be unstable against one.", "The strongest bonds, judged by their lengths, form separate C₄H₆ON₃ and SnCl₆ groups, and the shortest contact between those is O–H at 2.06 Å. That joins two of one kind of part, and not parts of different kinds. Between atoms other than H it is O–N at 2.98 Å.", "The formation energy is relative to grey Sn, graphite, O₂ molecules, N₂ molecules, H₂ molecules and Cl₂ molecules.", "No moments survive from a start with parallel spins.", "The band gap is indirect, from the zone-boundary point k = (0.5, 0, 0) to Γ. The least direct gap lies at a point near k = (0.27, 0.07, 0.06). Here k is in the reciprocal axes of the conventional cell."]}, "run_times": {"relaxation_and_ground_state": ["The learned potential PET-MAD, first guess at the structure, which DFT may not use (35 atoms): 42 s on 4 vCPUs (AMD EPYC).", "r²SCAN+rVV10 single point, 3 runs (35 atoms): from 10 s (18 k-points) to 29 s (30 k-points, spin-polarised) on 16 vCPUs (Intel Xeon), summing to 57 s.", "r²SCAN+rVV10 relaxation, 4 runs (35 atoms): from 7 s (18 k-points, 5 steps) to 27 s (30 k-points, 10 steps) on 16 vCPUs, summing to 69 s.", "r²SCAN+rVV10 single point with band energies, 3 runs (35 atoms, 30 k-points): from 11 s (bands at 45 k-points) to 35 s (bands at 107 k-points) on 16 vCPUs (Intel Xeon), summing to 58 s.", "r²SCAN+rVV10+SOC single point with band energies (35 atoms, 18 k-points, bands at 14 k-points): 23 s on 16 vCPUs (Intel Xeon).", "Together these used 58 vCPU-minutes."]}}